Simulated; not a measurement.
{"formula": "NaPaPuS4", "space_group": "Imma", "property": "magnetic ground state among collinear orders", "method": {"name": "r²SCAN+rVV10", "program": "dft", "known_error": "On compounds of Ce, Yb and the actinides in our tests, it told rightly whether a magnet has a net moment or is an antiferromagnet in 29 of 41, and gave moments to 30 of 43 that have no magnetic order."}, "notes": ["The moments are spins alone, and a site's is that within a sphere whose radius is about 0.4 of its atom's shortest bond.", "A label such as S1 counts that element's sites, in the structure's order.", "The values with spin–orbit coupling rest on a further run, with no atom moved and the spins started along c. All the others leave it out. A small change in an actinide's spin doesn't show that the coupling matters little.", "Few compounds of Pa have been made, so a missing competing phase is likelier than usual.", "A partly filled 5f shell has several states in r²SCAN, and a calculation can end in one that is up to 0.1 eV per atom above the lowest, with another gap and another ranking of the magnetic orders.", "The moments on protactinium and plutonium are the spins alone, without the orbital moment, which opposes the spin and is usually as large or larger. The real moments on protactinium and plutonium, and their order, may be quite different, or they may vanish. With five 5f electrons plutonium's real moment is about 1 μB at most, and with six it is zero, so a larger spin here doesn't mean a larger real moment.", "r²SCAN puts the filled 5f levels of protactinium and plutonium too high and the empty ones too low, so the real gap may be much wider than r²SCAN's."], "caution": "Some of these results are doubtful; see the notes after them.", "structure": {"cell": {"a": 8.234, "b": 8.241, "c": 11.61}, "sites": [["Na", "4e", 0, 0.25, 0.63], ["Pa", "4a", 0, 0, 0], ["Pu", "4c", 0.25, 0.25, 0.25], ["S", "8h", 0, 0.0229, 0.2334], ["S", "8i", 0.2223, 0.25, 0.0078]], "relaxed_in": "r²SCAN+rVV10", "starting_structure": "a calculated one from the Alexandria database"}, "values": {"magnetic_order": "ferromagnetic", "kind_of_order_is_decided_in_this_method": false, "net_moment_μB_per_formula_unit": 6.0, "magnetisation_T": 0.36, "site_moments_μB": {"Pa": 0.92, "Pu": 4.73, "S1": -0.06, "S2": -0.05}, "with_spin_orbit": {"sizes_of_spin_moments_μB": {"Pa": 0.83, "Pu": 4.55}, "net_spin_moment_μB_per_formula_unit": 5.78}, "without_it_on_the_same_k_points": {"sizes_of_spin_moments_μB": {"Pa": 0.92, "Pu": 4.73}, "net_spin_moment_μB_per_formula_unit": 6.0}, "list_of_orders": [{"order": "parallel spins", "energy_meV_per_magnetic_atom": 0}, {"order": "spins opposed in 1/8 of the Pa–Pu pairs at 4.11 Å and none of the Pu–Pu pairs at 4.12 Å", "energy_meV_per_magnetic_atom": 1.8}, {"order": "spins opposed in 1/4 of the Pa–Pu pairs at 4.11 Å and none of the Pu–Pu pairs at 4.12 Å", "energy_meV_per_magnetic_atom": 4.2}, {"order": "Pa opposed to Pu (spins opposed in all of the Pa–Pu pairs at 4.11 Å and none of the Pu–Pu pairs at 4.12 Å)", "energy_meV_per_magnetic_atom": 14.3}]}, "ground_state": {"method": "r²SCAN+rVV10", "program": "dft", "energy_above_hull_meV_per_atom": 97}, "notes_on_the_results": {"notes": ["By their coarse meshes of k-points, the list's energies can be several meV off.", "The magnetic order is undecided, since the lowest states are too close to rank with confidence. One of them has a net moment of 0.2 μB per formula unit, and the values are for another.", "This is the lowest state found from 12 collinear starts. The list's distances and energies, per Pa or Pu atom, are from rougher runs with fewer k-points, on the structure relaxed from parallel spins. An order that turns over less often, as with two layers up and two down, or unevenly, as with one spin in four, lies closer to parallel spins, at +2.1 meV per Pa or Pu atom with the full k-points, but isn't counted as the best other state. The list leaves out further states, from +7.3 up."]}}